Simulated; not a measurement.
{"material": "amorphous Zn₅₅Al₂₆In₁₃Si₆ oxide", "nominal_atomic_percent": {"Al": 11.53, "In": 5.76, "O": 55.65, "Si": 2.66, "Zn": 24.39}, "how_its_cells_were_made": "The learned potential PET-MAD-S 1.6 cooled 6 melts of about 102 atoms (starting temperature 3000 to 3400 K) at 66 to 76 K/ps, with its pressure corrected to DFT's, to 45% of their starting temperature, and then to 300 K in a few ps. VASP, in r²SCAN+rVV10 without spin, then relaxed each glass's atoms and volume at 0 K. Springs kept the hot anions from pairing. So fast a quench leaves more disorder than a real glass has, and the composition may really crystallise or unmix.", "cell": "Number 2 of 6. One cell's values scatter about the glass's.", "atoms_in_the_cell": {"Al": 12, "In": 6, "O": 56, "Si": 2, "Zn": 25}, "structure": {"method": "A learned potential's quench, last relaxed in r²SCAN+rVV10 by our DFT code.", "cubic_cell_side_angstrom": 10.634, "positions_angstrom": {"Al": [[3.03, 10.55, 2.86], [9.65, 6.68, 4.19], [4.13, 1.62, 7.67], [3.3, 8.18, 1.14], [6.68, 6.01, 5.21], [10.63, 6.15, 9.26], [7.59, 6.9, 8.19], [8.67, 2.94, 9.55], [6.1, 4.12, 7.87], [5.73, 9.39, 7.76], [9.31, 9.53, 8.34], [5.27, 1.57, 2.43]], "In": [[4.4, 3.67, 4.94], [4.22, 2.98, 10.42], [1.06, 3.01, 9.39], [9.94, 4.36, 1.48], [6.05, 9.08, 3.04], [0.99, 7.35, 6.69]], "O": [[7.39, 9.93, 4.53], [10.57, 1.01, 5.27], [2.88, 2.84, 8.51], [2.83, 6.82, 2.25], [7.93, 1.55, 10.45], [2.41, 3.61, 0.53], [2.89, 0.73, 6.77], [0.53, 6.2, 4.98], [0.93, 7.62, 8.81], [0.4, 5.76, 0.29], [0.8, 4.83, 8.31], [9.14, 5.93, 8.27], [8.26, 0.13, 7.7], [9.86, 2.68, 8.16], [4.84, 5.73, 5.23], [2.13, 9.26, 2.09], [9.14, 5.84, 2.74], [6.35, 6.9, 9.55], [2.26, 3.55, 5.65], [2.07, 1.24, 3.55], [5.49, 0.38, 7.04], [3.63, 4.27, 3.14], [8.34, 4.28, 0.11], [6.93, 4.38, 4.53], [6.07, 9.75, 9.44], [5.8, 5.74, 1.25], [10.28, 8.33, 3.76], [3.86, 0.86, 1.59], [4.92, 3.14, 6.95], [4.92, 8.77, 1.3], [4.19, 9.8, 4.0], [0.6, 3.48, 2.9], [6.81, 8.18, 7.1], [10.35, 10.33, 9.57], [2.79, 6.33, 7.27], [6.55, 0.41, 2.24], [6.19, 7.02, 3.64], [8.55, 8.2, 9.15], [1.86, 8.72, 5.33], [5.2, 4.6, 9.41], [10.31, 2.6, 0.16], [8.3, 6.83, 5.26], [7.87, 1.95, 5.24], [9.99, 8.86, 6.77], [6.71, 5.59, 7.11], [3.77, 6.55, 10.44], [7.75, 8.34, 1.64], [8.48, 2.9, 2.92], [9.71, 0.3, 2.28], [4.16, 8.63, 7.38], [7.3, 3.01, 8.38], [2.97, 9.04, 10.18], [4.77, 1.33, 9.35], [9.5, 3.98, 5.29], [5.51, 2.93, 1.39], [5.11, 1.88, 4.15]], "Si": [[5.33, 5.96, 10.36], [8.19, 3.38, 4.49]], "Zn": [[0.84, 4.33, 4.62], [4.59, 5.94, 2.95], [9.19, 1.47, 6.69], [8.15, 8.74, 5.81], [3.47, 9.8, 5.82], [9.59, 0.75, 0.4], [6.84, 1.0, 8.88], [0.11, 1.6, 3.31], [2.55, 4.44, 7.37], [4.36, 7.03, 6.4], [8.08, 0.8, 3.33], [1.21, 9.38, 9.86], [7.14, 8.58, 10.5], [4.62, 10.35, 0.01], [0.16, 9.76, 5.17], [3.1, 7.55, 8.83], [9.31, 9.07, 2.32], [6.22, 0.8, 5.34], [7.4, 6.42, 2.13], [1.7, 7.9, 3.51], [9.62, 4.41, 7.18], [1.79, 1.65, 5.56], [2.47, 2.94, 2.44], [2.25, 5.51, 0.92], [7.35, 3.0, 1.18]]}}, "density": {"method": "The volume that VASP's r²SCAN+rVV10 gave after the learned potential's quench.", "known_error": "It was 4% from the measured density (root mean square) in 45 oxide glasses and dense films.", "g_per_cm3": 4.97}, "thermal_conductivity": {"method": "Calculated by the harmonic theory of Allen and Feldman, in r²SCAN+rVV10 without spin, by our plane-wave PAW DFT code. That relaxed the cell's atoms again at its volume, to 0.003 eV/Å, and found its force constants by perturbation theory, at 500 eV and Γ. They were interpolated to 4×4×4 wavevectors, with the long-ranged forces of the Born charges. A mode's diffusivity sums its couplings to the others by the heat flux, and we gave that sum's delta function a Gaussian's standard deviation of 1.1 meV, which is four spacings of the lower half of the modes. The modes have Bose–Einstein statistics, and the structure is frozen at every temperature. Anharmonicity, the long free paths of sound waves, any electrons' heat and a film's interfaces are left out.", "known_error": "It usually reads low, and it failed its check on films. For about 55 bulk oxide glasses at room temperature, it gave a median 0.8 of the measured value, and 0.65 to 1.1 for eight in ten. About a quarter of those were measured as diffusivities, which we multiplied by our own heat capacities. For 19 oxide and nitride films the median was 0.8 too, but that range was 0.5 to 1.6, and it predicted the changes between one laboratory's films no better than assuming none. In–Zn and In–Ga–Zn oxides read 0.45 to 0.75, and no oxide of Hf or Zr could be checked. Other temperatures are nearly unchecked, and the cold values can be much lower still, as Si₃N₄'s was at 100 K.", "at_300_k_w_per_m_k": 0.763, "along_x_y_and_z_at_300_k_w_per_m_k": [0.767, 0.79, 0.732], "by_temperature_w_per_m_k": {"100 K": 0.414, "150 K": 0.55, "200 K": 0.647, "250 K": 0.715, "300 K": 0.763, "400 K": 0.823, "500 K": 0.857, "600 K": 0.877}}, "dielectric_response": {"method": "Perturbation theory in r²SCAN+rVV10 by our DFT code, on a shifted 2×2×2 mesh, with the ions' part from the harmonic modes at Γ. One soft mode can dominate that part in a cell.", "known_error": "These weren't themselves checked against measurements. In 356 oxide cells both constants were a median 2% above those of a method in VASP, whose static constant erred by about 25% against measured oxides. That one was 1.6 to 1.8 times too high for five of nine films with much La or Zr, and only 0.4 to 0.6 of the four highest measured constants, those of Nb₂O₅, SrTa₂O₆, LaLuO₃ and a bismuth borate.", "electronic_dielectric_constant": 3.62, "static_dielectric_constant": 10.7, "mean_born_charges_e": {"Al": 2.73, "In": 3.13, "O": -1.97, "Si": 3.27, "Zn": 2.08}}, "run_times": ["r²SCAN+rVV10 relaxation, perturbation theory with a field and Allen–Feldman sums in our DFT code (101 atoms): 492 s on 16 vCPUs (AMD EPYC)."]}